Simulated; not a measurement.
{"formula": "La2MgInN", "space_group": "P4/mmm", "property": "Bader charges", "method": {"name": "r²SCAN, with Bader's analysis of the density", "program": "our DFT code", "known_error": "In our tests on over 100 crystals, our DFT code's and VASP's mean charges of an element differed by 0.01 e in the median, and by about 0.3 e at most, in perchlorates, where our DFT code's match a calculation with all the electrons."}, "notes": ["A Bader charge is not an oxidation state: in a salt it's usually smaller, and in an alloy it also counts how the atoms share the space.", "Our own script averages the atoms' charges, and gives any maximum of the density on a bond between two like atoms of a non-metal or metalloid to those atoms.", "Electrons between the atoms, as in an electride, count as an atom's unless the density has a maximum there."], "values": {"mean_charges_e": {"La": 1.39, "Mg": 1.4, "In": -2.11, "N": -2.08}, "mean_basin_volumes_Å3": {"La": 23.9, "Mg": 9.1, "In": 44.9, "N": 18.5}}, "structure": {"cell": {"a": 5.162, "c": 4.512}, "sites": [["La", "2e", 0, 0.5, 0.5], ["Mg", "1a", 0, 0, 0], ["In", "1c", 0.5, 0.5, 0], ["N", "1b", 0, 0, 0.5]], "relaxed_in": "r²SCAN", "starting_structure": "a calculated one from the Alexandria database"}, "ground_state": {"method": "r²SCAN", "program": "our DFT code", "energy_above_hull_meV_per_atom": 66, "magnetic_order": "none"}, "run_times": {"this_property": ["Our DFT code, r²SCAN single point with Bader charges (5 atoms, 700 k-points): 12 s on 4 vCPUs (AMD EPYC)."]}}